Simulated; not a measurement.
{"formula": "Sn5TeSe5", "space_group": "C2/m", "property": "orbital make-up of the electronic states", "method": {"name": "r²SCAN+rVV10, with Löwdin's projections of the states", "program": "our DFT code", "known_error": "In our tests on 61 crystals, our DFT code and VASP agreed within 0.05 eV on a centre and 1 point on a share nine times in ten, but another choice of orbitals often changes a share by 10 to 60% of itself, and typically moves a centre by 0.1 eV, or by 0.3 for an early metal's d and 0.7 for a metal's p."}, "notes": ["Our DFT code projects the states on free atoms' orbitals, made orthogonal by Löwdin's method, and our own script averages over energy, so counts and shares are approximate.", "A shell's centre is the mean energy of the middle 80% of its filled states, over all its element's atoms, and its marks are the means around their 10% and 90% points. Its count includes its share of the bonds, so a formally empty shell has one too.", "Energies are from the Fermi level, and states are counted down to −17 eV. A shell may have gaps between its marks, so its centre is a mean and needn't be a level. Weight in a distant band can pull a mark far out, and the centre too.", "Densities of states are of both spins, and are converged to about 5%, except beside narrow peaks and in dips. Those at the Fermi level are averaged over about 0.1 eV, so beside a steep edge they take in its tail.", "The rest of the states lies in shells that aren't named, such as most elements' outer s, or in no orbital, as between the atoms.", "These states are calculated without spin–orbit coupling, which would split Se 4p, Sn 5p and Te 5p."], "structure": {"cell": {"a": 13.001, "b": 5.921, "c": 8.464, "beta": 108.31}, "sites": [["Sn", "2a", 0, 0, 0], ["Sn", "4i", 0.3269, 0, 0.1787], ["Sn", "4i", 0.334, 0, 0.6486], ["Te", "2b", 0, 0.5, 0], ["Se", "2d", 0, 0.5, 0.5], ["Se", "4i", 0.1635, 0, 0.327], ["Se", "4i", 0.1727, 0, 0.8483]], "relaxed_in": "r²SCAN+rVV10", "starting_structure": "a calculated one from the Alexandria database"}, "values": {"filled_shells": {"Sn 5s": {"electrons_per_atom": 1.8, "centre_eV": -6.24, "lower_mark_eV": -9.8, "upper_mark_eV": -0.8}, "Sn 5p": {"electrons_per_atom": 1.9, "centre_eV": null, "lower_mark_eV": null, "upper_mark_eV": -1.3}, "Te 5s": {"electrons_per_atom": 1.7, "centre_eV": -11.72, "lower_mark_eV": -12.5, "upper_mark_eV": -6.6}, "Te 5p": {"electrons_per_atom": 4.2, "centre_eV": -3.46, "lower_mark_eV": -7.3, "upper_mark_eV": -1.0}, "Se 4p": {"electrons_per_atom": 4.5, "centre_eV": -2.91, "lower_mark_eV": -6.3, "upper_mark_eV": -0.9}}, "states_at_the_fermi_level_per_eV_per_atom": 0.42, "mean_states_per_eV_per_atom_in_ranges_from_the_fermi_level": {"−1.5 to 0 eV": 0.47, "−0.3 to 0 eV": 0.44, "0 to 0.3 eV": 0.37, "0 to 1.5 eV": 0.17}, "shares_at_the_fermi_level_percent": {"Se 4p": 43, "Sn 5s": 26, "Sn 5p": 14, "Te 5p": 12, "the rest": 4}, "states_at_the_fermi_level_per_eV_per_atom_of_its_element": {"Sn 5s": 0.24, "Sn 5p": 0.13, "Te 5s": 0.018, "Te 5p": 0.55, "Se 4p": 0.4}}, "ground_state": {"method": "r²SCAN+rVV10", "program": "our DFT code", "energy_above_hull_meV_per_atom": 82, "magnetic_order": "none"}, "notes_on_the_results": {"notes": ["Part of Sn 5p lies far down, among the s bands, which pull its lower mark down to −13.0 eV, and can pull its centre too, which comes out at −4.52 eV, so neither is given as a value.", "Within 1.5 eV of the Fermi level the density of states, per eV and atom and averaged over about 0.1 eV, is highest (0.63) at −1.30 eV. Within 1.5 eV of the Fermi level it is lowest (0.010) at +0.85 eV."]}, "run_times": {"this_property": ["Our DFT code, r²SCAN+rVV10 single point with density of states (11 atoms, 245 k-points, 1,152-point k-mesh for the density of states): 1.7 min on 16 vCPUs (Intel Xeon)."]}}